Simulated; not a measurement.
{"series": "On β-ZrF₄(100) with one added ZrF₄ unit, a reagent hands one Cl to one Zr atom, and leaves with one of the surface's halogen atoms", "what_changes": "the reagent", "about": "These values are gathered from the members' own records, and the series may have further members that aren't given here. A pair of members is compared in the methods that have both. The methods disagree on it if two put it in opposite orders, each by more than any stated margin, and it's otherwise too close to tell if one is within that margin. Signs are counted likewise. A percentage is null where the mean size is within the margin. Agreement between methods doesn't show that they're right.", "quantities": [{"quantity": "the barrier from the lowest earlier minimum on the surface to the saddle, in eV", "methods_and_checks": ["A model of a step in thermal atomic layer etching. Materials and reagents are varied systematically, so this pair needn't be a known or workable etch. A star marks what is bound to the surface. Each gas is the one written molecule, though some would condense or form dimers, as those of Al and Ga do strongly. Plane-wave PAW DFT on slabs in the DFT code, with no zero-point terms. A learned potential proposed the structures, r²SCAN+rVV10 converged them, and any other method is a single point on those. This sort missed our check against the temperatures at which chlorosilanes begin to exchange Cl for F on fluoride powders, which tests only an order. Over 14 cases, the path's highest point over the free reagent in r²SCAN+rVV10 put 16 of 22 like pairs (73%) in the measured order, where the mark was 75% and chance gives 50%. No other reagent or sort of surface was tested. Si(CH₃)₄, which doesn't react, lay above SiCl₄ on 5 of the 5 fluorides that have both values, where the mark was 5 of 6. No single step's measured barrier was found. RPBE has no dispersion term, so can put a state that dispersion binds, as it does a large adsorbed molecule, far too high. The methods' agreement is therefore also counted without it. A search with twice the effort and another seed led DFT to a highest saddle or a product over 0.1 eV lower in 8 of 28 repeated cases (by up to 1.19 eV), and to another sort of outcome in 3. On bare oxides alone, it found a lower one in 4 of 7. "], "members": [{"member": "AlCl(CH₃)₂", "note": "No reliable value was found."}, {"member": "AlCl₃", "note": "No reliable value was found."}, {"member": "BCl₃", "note": "F* + BCl₃ → Cl* + BFCl₂. B goes to a terminal F of the same Zr atom. Its starting surface lies 0.1 eV above its lowest form.", "r²SCAN+rVV10": 0.3, "HSE06-D3(BJ)": 0.22, "rev-vdW-DF2": 0.19, "RPBE": 0.15, "ωB97M-V": 0.33}, {"member": "CCl₄", "note": "F* + CCl₄ → Cl* + CFCl₃. C goes to a terminal F of the same Zr atom. On its way CCl₃ is held as a cation, with a Bader charge of +0.9. In r²SCAN+rVV10 this path's own products lie 0.1 eV above the saddle. Its path's highest saddle is another motion's."}, {"member": "HCl", "note": "F* + HCl → Cl* + HF. H goes to a terminal F that isn't bonded to that Zr atom. In r²SCAN+rVV10 this path's own products lie 0.7 eV above the saddle. Its starting surface lies 0.1 eV above its lowest form. Its own record lists a doubt. It counts from the gas bound at another site. Its saddle is very loose, or another motion's.", "r²SCAN+rVV10": 0.32, "HSE06-D3(BJ)": 0.18, "rev-vdW-DF2": 0.14, "RPBE": -0.04, "ωB97M-V": 0.36}, {"member": "NbCl₅", "note": "No reliable value was found."}, {"member": "SOCl₂", "note": "No reliable value was found."}, {"member": "SiCl₂(CH₃)₂", "note": "F* + SiCl₂(CH₃)₂ → Cl* + SiFCl(CH₃)₂. Si goes to a terminal F of the same Zr atom. Its starting surface lies 0.1 eV above its lowest form. Its own record lists a doubt. It counts from the gas bound at another site.", "r²SCAN+rVV10": 0.88, "HSE06-D3(BJ)": 0.91, "rev-vdW-DF2": 0.79, "RPBE": 0.79, "ωB97M-V": 0.91}, {"member": "SiCl₃(CH₃)", "note": "F* + SiCl₃(CH₃) → Cl* + SiFCl₂(CH₃). Si goes to a terminal F of the same Zr atom. Its starting surface lies 0.1 eV above its lowest form. Its own record lists a doubt. It counts from the gas bound at another site.", "r²SCAN+rVV10": 0.81, "HSE06-D3(BJ)": 0.84, "rev-vdW-DF2": 0.74, "RPBE": 0.47, "ωB97M-V": 0.85}, {"member": "SiCl₄", "note": "F* + SiCl₄ → Cl* + SiFCl₃. Si goes to a terminal F of the same Zr atom. Its starting surface lies 0.1 eV above its lowest form. Its own record lists a doubt. It counts from the gas bound at another site.", "r²SCAN+rVV10": 0.76, "HSE06-D3(BJ)": 0.76, "rev-vdW-DF2": 0.7, "RPBE": 0.31, "ωB97M-V": 0.84}, {"member": "SiHCl(CH₃)₂", "note": "F* + SiHCl(CH₃)₂ → Cl* + SiHF(CH₃)₂. Si goes to a terminal F of the same Zr atom. Its starting surface lies 0.1 eV above its lowest form. Its own record lists a doubt. It counts from the gas bound at another site.", "r²SCAN+rVV10": 0.86, "HSE06-D3(BJ)": 0.87, "rev-vdW-DF2": 0.77, "RPBE": 0.42, "ωB97M-V": 0.9}, {"member": "SnCl₄", "note": "F* + SnCl₄ → Cl* + SnFCl₃. Sn goes to a terminal F of the same Zr atom. The Sn–F bond is already made at the path's start, and its forming may have a barrier. In r²SCAN+rVV10 this path's own products lie 1.2 eV above the saddle. Its path's highest saddle is another motion's."}, {"member": "TiCl₄", "note": "F* + TiCl₄ → Cl* + TiFCl₃. Ti goes to a terminal F of the same Zr atom. The Ti–F bond is already made at the path's start, and its forming may have a barrier. In r²SCAN+rVV10 this path's own products lie 1.0 eV above the saddle. Its path's highest saddle is another motion's."}], "agreement": {"margin": 0.03, "all methods but RPBE": {"on_each_member's_sign": {"agree": 6, "disagree": 0}, "on_each_pair's_order": {"agree": 11, "disagree": 0, "too_close_to_tell": 4}}, "all methods": {"on_each_member's_sign": {"agree": 5, "disagree": 1}, "on_each_pair's_order": {"agree": 11, "disagree": 1, "too_close_to_tell": 3}}, "HSE06-D3(BJ) against r²SCAN+rVV10": {"on_each_member's_sign": {"agree": 6, "disagree": 0}, "on_each_pair's_order": {"agree": 12, "disagree": 0, "too_close_to_tell": 3}, "mean_difference": -0.025, "mean_absolute_difference_as_percent_of_the_mean_size": 7.4, "mean_absolute_difference_in_changes_between_members_as_percent_of_their_mean_size": 26.0}, "rev-vdW-DF2 against r²SCAN+rVV10": {"on_each_member's_sign": {"agree": 6, "disagree": 0}, "on_each_pair's_order": {"agree": 12, "disagree": 0, "too_close_to_tell": 3}, "mean_difference": -0.1, "mean_absolute_difference_as_percent_of_the_mean_size": 15.3, "mean_absolute_difference_in_changes_between_members_as_percent_of_their_mean_size": 15.8}, "ωB97M-V against r²SCAN+rVV10": {"on_each_member's_sign": {"agree": 6, "disagree": 0}, "on_each_pair's_order": {"agree": 12, "disagree": 0, "too_close_to_tell": 3}, "mean_difference": 0.0433, "mean_absolute_difference_as_percent_of_the_mean_size": 6.6, "mean_absolute_difference_in_changes_between_members_as_percent_of_their_mean_size": 6.1}, "RPBE against r²SCAN+rVV10": {"on_each_member's_sign": {"agree": 5, "disagree": 1}, "on_each_pair's_order": {"agree": 12, "disagree": 1, "too_close_to_tell": 2}, "mean_difference": -0.305, "mean_absolute_difference_as_percent_of_the_mean_size": 46.6, "mean_absolute_difference_in_changes_between_members_as_percent_of_their_mean_size": 58.9}}}, {"quantity": "the largest rise on the whole way from the reactants to the products, any desorption included, in eV", "methods_and_checks": ["A model of a step in thermal atomic layer etching. Materials and reagents are varied systematically, so this pair needn't be a known or workable etch. A star marks what is bound to the surface. Each gas is the one written molecule, though some would condense or form dimers, as those of Al and Ga do strongly. Plane-wave PAW DFT on slabs in the DFT code, with no zero-point terms. A learned potential proposed the structures, r²SCAN+rVV10 converged them, and any other method is a single point on those. This sort missed our check against the temperatures at which chlorosilanes begin to exchange Cl for F on fluoride powders, which tests only an order. Over 14 cases, the path's highest point over the free reagent in r²SCAN+rVV10 put 16 of 22 like pairs (73%) in the measured order, where the mark was 75% and chance gives 50%. No other reagent or sort of surface was tested. Si(CH₃)₄, which doesn't react, lay above SiCl₄ on 5 of the 5 fluorides that have both values, where the mark was 5 of 6. No single step's measured barrier was found. RPBE has no dispersion term, so can put a state that dispersion binds, as it does a large adsorbed molecule, far too high. The methods' agreement is therefore also counted without it. A search with twice the effort and another seed led DFT to a highest saddle or a product over 0.1 eV lower in 8 of 28 repeated cases (by up to 1.19 eV), and to another sort of outcome in 3. On bare oxides alone, it found a lower one in 4 of 7. "], "members": [{"member": "AlCl(CH₃)₂", "note": "F* + AlCl(CH₃)₂ → Cl* + AlF(CH₃)₂. Al goes to a terminal F that isn't bonded to that Zr atom. The Al–F bond is already made at the path's start, and its forming may have a barrier. In r²SCAN+rVV10 this path's own products lie 1.4 eV above the saddle. Its starting surface lies 0.1 eV above its lowest form. In r²SCAN+rVV10 it is the leaving molecule's desorption (with any later settling of the surface), after the exchange, from the most strongly bound state that was found, into which no path was calculated. Along the path alone it's 2.04 eV. It runs up to products 0.2 eV above their lowest form. Its own record lists a doubt.", "r²SCAN+rVV10": 2.49, "HSE06-D3(BJ)": 2.33, "rev-vdW-DF2": 2.01, "RPBE": 0.75, "ωB97M-V": 2.46}, {"member": "AlCl₃", "note": "F* + AlCl₃ → Cl* + AlFCl₂. Al goes to a bridging F of the same Zr atom. In r²SCAN+rVV10 this path's own products lie 1.3 eV above the saddle. Its starting surface lies 0.1 eV above its lowest form. In r²SCAN+rVV10 it is the leaving molecule's desorption (with any later settling of the surface), after the exchange, from the most strongly bound state that was found, into which no path was calculated. Along the path alone it's 2.06 eV. ", "r²SCAN+rVV10": 2.53, "HSE06-D3(BJ)": 2.43, "rev-vdW-DF2": 2.03, "RPBE": 0.94, "ωB97M-V": 2.47}, {"member": "BCl₃", "note": "F* + BCl₃ → Cl* + BFCl₂. B goes to a terminal F of the same Zr atom. Its starting surface lies 0.1 eV above its lowest form. In r²SCAN+rVV10 it is the leaving molecule's desorption (with any later settling of the surface), after the exchange, from the most strongly bound state that was found, into which no path was calculated. Along the path alone it's 0.59 eV.", "r²SCAN+rVV10": 0.89, "HSE06-D3(BJ)": 0.74, "rev-vdW-DF2": 0.58, "RPBE": 0.7, "ωB97M-V": 0.84}, {"member": "CCl₄", "note": "F* + CCl₄ → Cl* + CFCl₃. C goes to a terminal F of the same Zr atom. On its way CCl₃ is held as a cation, with a Bader charge of +0.9. In r²SCAN+rVV10 this path's own products lie 0.1 eV above the saddle. Its rise runs up to a product that has a lower form."}, {"member": "HCl", "note": "F* + HCl → Cl* + HF. H goes to a terminal F that isn't bonded to that Zr atom. In r²SCAN+rVV10 this path's own products lie 0.7 eV above the saddle. Its rise runs up to a product that has a lower form."}, {"member": "NbCl₅", "note": "F* + NbCl₅ → Cl* + NbFCl₄. Nb goes to a terminal F of the same Zr atom. The Nb–F bond is already made at the path's start, and its forming may have a barrier. In r²SCAN+rVV10 this path's own products lie 0.7 eV above the saddle. No path was converged up to one of its minima, so a higher saddle may lie there. In r²SCAN+rVV10 another proposed path, which wasn't followed, has a saddle 0.2 eV lower. Its starting surface lies 0.1 eV above its lowest form. In r²SCAN+rVV10 it is the leaving molecule's desorption (with any later settling of the surface), after the exchange, from the most strongly bound state that was found, into which no path was calculated. Along the path alone it's 1.41 eV. Its own record lists a doubt. ", "r²SCAN+rVV10": 1.67, "HSE06-D3(BJ)": 1.58, "rev-vdW-DF2": 1.23, "RPBE": 0.39, "ωB97M-V": 1.68}, {"member": "SOCl₂", "note": "No reliable value was found."}, {"member": "SiCl₂(CH₃)₂", "note": "F* + SiCl₂(CH₃)₂ → Cl* + SiFCl(CH₃)₂. Si goes to a terminal F of the same Zr atom. Its starting surface lies 0.1 eV above its lowest form. In r²SCAN+rVV10 it is the leaving molecule's desorption (with any later settling of the surface), after the exchange, from the most strongly bound state that was found, into which no path was calculated. Along the path alone it's 0.91 eV. Its own record lists a doubt.", "r²SCAN+rVV10": 1.1, "HSE06-D3(BJ)": 1.06, "rev-vdW-DF2": 0.84, "RPBE": 0.92, "ωB97M-V": 1.12}, {"member": "SiCl₃(CH₃)", "note": "F* + SiCl₃(CH₃) → Cl* + SiFCl₂(CH₃). Si goes to a terminal F of the same Zr atom. Its starting surface lies 0.1 eV above its lowest form. In r²SCAN+rVV10 it is the leaving molecule's desorption (with any later settling of the surface), after the exchange, from the most strongly bound state that was found, into which no path was calculated. Along the path alone it's 0.81 eV. Its own record lists a doubt.", "r²SCAN+rVV10": 0.92, "HSE06-D3(BJ)": 0.88, "rev-vdW-DF2": 0.74, "RPBE": 1.05, "ωB97M-V": 0.93}, {"member": "SiCl₄", "note": "F* + SiCl₄ → Cl* + SiFCl₃. Si goes to a terminal F of the same Zr atom. Its starting surface lies 0.1 eV above its lowest form. Its own record lists a doubt. It counts from the gas bound at another site.", "r²SCAN+rVV10": 0.76, "HSE06-D3(BJ)": 0.76, "rev-vdW-DF2": 0.7, "RPBE": 1.04, "ωB97M-V": 0.84}, {"member": "SiHCl(CH₃)₂", "note": "F* + SiHCl(CH₃)₂ → Cl* + SiHF(CH₃)₂. Si goes to a terminal F of the same Zr atom. Its starting surface lies 0.1 eV above its lowest form. In r²SCAN+rVV10 it is the leaving molecule's desorption (with any later settling of the surface), after the exchange, from the most strongly bound state that was found, into which no path was calculated. Along the path alone it's 0.86 eV. Its own record lists a doubt.", "r²SCAN+rVV10": 1.18, "HSE06-D3(BJ)": 1.11, "rev-vdW-DF2": 0.92, "RPBE": 0.74, "ωB97M-V": 1.2}, {"member": "SnCl₄", "note": "F* + SnCl₄ → Cl* + SnFCl₃. Sn goes to a terminal F of the same Zr atom. The Sn–F bond is already made at the path's start, and its forming may have a barrier. In r²SCAN+rVV10 this path's own products lie 1.2 eV above the saddle. Its starting surface lies 0.1 eV above its lowest form. Its own record lists a doubt.", "r²SCAN+rVV10": 1.54, "HSE06-D3(BJ)": 1.28, "rev-vdW-DF2": 0.96, "RPBE": 1.31, "ωB97M-V": 1.48}, {"member": "TiCl₄", "note": "F* + TiCl₄ → Cl* + TiFCl₃. Ti goes to a terminal F of the same Zr atom. The Ti–F bond is already made at the path's start, and its forming may have a barrier. In r²SCAN+rVV10 this path's own products lie 1.0 eV above the saddle. Its starting surface lies 0.1 eV above its lowest form. Its own record lists a doubt.", "r²SCAN+rVV10": 1.23, "HSE06-D3(BJ)": 1.06, "rev-vdW-DF2": 0.73, "RPBE": 1.07, "ωB97M-V": 1.21}], "agreement": {"margin": 0.03, "all methods but RPBE": {"on_each_member's_sign": {"agree": 10, "disagree": 0}, "on_each_pair's_order": {"agree": 38, "disagree": 3, "too_close_to_tell": 4}}, "all methods": {"on_each_member's_sign": {"agree": 10, "disagree": 0}, "on_each_pair's_order": {"agree": 14, "disagree": 24, "too_close_to_tell": 7}}, "HSE06-D3(BJ) against r²SCAN+rVV10": {"on_each_member's_sign": {"agree": 10, "disagree": 0}, "on_each_pair's_order": {"agree": 41, "disagree": 1, "too_close_to_tell": 3}, "mean_difference": -0.108, "mean_absolute_difference_as_percent_of_the_mean_size": 7.5, "mean_absolute_difference_in_changes_between_members_as_percent_of_their_mean_size": 12.7}, "rev-vdW-DF2 against r²SCAN+rVV10": {"on_each_member's_sign": {"agree": 10, "disagree": 0}, "on_each_pair's_order": {"agree": 38, "disagree": 3, "too_close_to_tell": 4}, "mean_difference": -0.357, "mean_absolute_difference_as_percent_of_the_mean_size": 24.9, "mean_absolute_difference_in_changes_between_members_as_percent_of_their_mean_size": 27.6}, "ωB97M-V against r²SCAN+rVV10": {"on_each_member's_sign": {"agree": 10, "disagree": 0}, "on_each_pair's_order": {"agree": 41, "disagree": 0, "too_close_to_tell": 4}, "mean_difference": -0.008, "mean_absolute_difference_as_percent_of_the_mean_size": 2.5, "mean_absolute_difference_in_changes_between_members_as_percent_of_their_mean_size": 7.2}, "RPBE against r²SCAN+rVV10": {"on_each_member's_sign": {"agree": 10, "disagree": 0}, "on_each_pair's_order": {"agree": 17, "disagree": 22, "too_close_to_tell": 6}, "mean_difference": -0.54, "mean_absolute_difference_as_percent_of_the_mean_size": 43.5, "mean_absolute_difference_in_changes_between_members_as_percent_of_their_mean_size": 113.6}}}, {"quantity": "the saddle's energy from the gas, in eV", "methods_and_checks": ["A model of a step in thermal atomic layer etching. Materials and reagents are varied systematically, so this pair needn't be a known or workable etch. A star marks what is bound to the surface. Each gas is the one written molecule, though some would condense or form dimers, as those of Al and Ga do strongly. Plane-wave PAW DFT on slabs in the DFT code, with no zero-point terms. A learned potential proposed the structures, r²SCAN+rVV10 converged them, and any other method is a single point on those. This sort missed our check against the temperatures at which chlorosilanes begin to exchange Cl for F on fluoride powders, which tests only an order. Over 14 cases, the path's highest point over the free reagent in r²SCAN+rVV10 put 16 of 22 like pairs (73%) in the measured order, where the mark was 75% and chance gives 50%. No other reagent or sort of surface was tested. Si(CH₃)₄, which doesn't react, lay above SiCl₄ on 5 of the 5 fluorides that have both values, where the mark was 5 of 6. No single step's measured barrier was found. RPBE has no dispersion term, so can put a state that dispersion binds, as it does a large adsorbed molecule, far too high. The methods' agreement is therefore also counted without it. A search with twice the effort and another seed led DFT to a highest saddle or a product over 0.1 eV lower in 8 of 28 repeated cases (by up to 1.19 eV), and to another sort of outcome in 3. On bare oxides alone, it found a lower one in 4 of 7. "], "members": [{"member": "AlCl(CH₃)₂", "note": "F* + AlCl(CH₃)₂ → Cl* + AlF(CH₃)₂. Al goes to a terminal F that isn't bonded to that Zr atom. The Al–F bond is already made at the path's start, and its forming may have a barrier. In r²SCAN+rVV10 this path's own products lie 1.4 eV above the saddle. Its starting surface lies 0.1 eV above its lowest form. Its own record lists a doubt. Its saddle is very loose, or another motion's.", "r²SCAN+rVV10": -1.22, "HSE06-D3(BJ)": -1.21, "rev-vdW-DF2": -1.0, "RPBE": -0.15, "ωB97M-V": -1.16}, {"member": "AlCl₃", "note": "F* + AlCl₃ → Cl* + AlFCl₂. Al goes to a bridging F of the same Zr atom. In r²SCAN+rVV10 this path's own products lie 1.3 eV above the saddle. Its starting surface lies 0.1 eV above its lowest form.", "r²SCAN+rVV10": -1.22, "HSE06-D3(BJ)": -1.05, "rev-vdW-DF2": -0.74, "RPBE": 0.76, "ωB97M-V": -1.12}, {"member": "BCl₃", "note": "F* + BCl₃ → Cl* + BFCl₂. B goes to a terminal F of the same Zr atom. Its starting surface lies 0.1 eV above its lowest form.", "r²SCAN+rVV10": -0.36, "HSE06-D3(BJ)": -0.34, "rev-vdW-DF2": -0.18, "RPBE": 0.52, "ωB97M-V": -0.34}, {"member": "CCl₄", "note": "F* + CCl₄ → Cl* + CFCl₃. C goes to a terminal F of the same Zr atom. On its way CCl₃ is held as a cation, with a Bader charge of +0.9. In r²SCAN+rVV10 this path's own products lie 0.1 eV above the saddle. Its path's highest saddle is another motion's."}, {"member": "HCl", "note": "F* + HCl → Cl* + HF. H goes to a terminal F that isn't bonded to that Zr atom. In r²SCAN+rVV10 this path's own products lie 0.7 eV above the saddle. Its starting surface lies 0.1 eV above its lowest form. Its own record lists a doubt. Its saddle is very loose, or another motion's.", "r²SCAN+rVV10": -0.36, "HSE06-D3(BJ)": -0.4, "rev-vdW-DF2": -0.34, "RPBE": -0.11, "ωB97M-V": -0.2}, {"member": "NbCl₅", "note": "F* + NbCl₅ → Cl* + NbFCl₄. Nb goes to a terminal F of the same Zr atom. The Nb–F bond is already made at the path's start, and its forming may have a barrier. In r²SCAN+rVV10 this path's own products lie 0.7 eV above the saddle. No path was converged up to one of its minima, so a higher saddle may lie there. In r²SCAN+rVV10 another proposed path, which wasn't followed, has a saddle 0.2 eV lower. Its starting surface lies 0.1 eV above its lowest form. Its own record lists a doubt. ", "r²SCAN+rVV10": -0.72, "HSE06-D3(BJ)": -0.69, "rev-vdW-DF2": -0.45, "RPBE": 0.37, "ωB97M-V": -0.73}, {"member": "SOCl₂", "note": "F* + SOCl₂ → Cl* + SOFCl. S goes to a terminal F of the same Zr atom. No path was converged up to one of its minima, so a higher saddle may lie there. Its starting surface lies 0.1 eV above its lowest form. Its own record lists a doubt.", "r²SCAN+rVV10": 0.27, "HSE06-D3(BJ)": 0.42, "rev-vdW-DF2": 0.36, "RPBE": 1.1, "ωB97M-V": 0.27}, {"member": "SiCl₂(CH₃)₂", "note": "F* + SiCl₂(CH₃)₂ → Cl* + SiFCl(CH₃)₂. Si goes to a terminal F of the same Zr atom. Its starting surface lies 0.1 eV above its lowest form. Its own record lists a doubt.", "r²SCAN+rVV10": -0.04, "HSE06-D3(BJ)": 0.01, "rev-vdW-DF2": 0.1, "RPBE": 0.92, "ωB97M-V": -0.02}, {"member": "SiCl₃(CH₃)", "note": "F* + SiCl₃(CH₃) → Cl* + SiFCl₂(CH₃). Si goes to a terminal F of the same Zr atom. Its starting surface lies 0.1 eV above its lowest form. Its own record lists a doubt.", "r²SCAN+rVV10": 0.06, "HSE06-D3(BJ)": 0.11, "rev-vdW-DF2": 0.21, "RPBE": 1.05, "ωB97M-V": 0.09}, {"member": "SiCl₄", "note": "F* + SiCl₄ → Cl* + SiFCl₃. Si goes to a terminal F of the same Zr atom. Its starting surface lies 0.1 eV above its lowest form. Its own record lists a doubt.", "r²SCAN+rVV10": 0.17, "HSE06-D3(BJ)": 0.2, "rev-vdW-DF2": 0.32, "RPBE": 1.04, "ωB97M-V": 0.21}, {"member": "SiHCl(CH₃)₂", "note": "F* + SiHCl(CH₃)₂ → Cl* + SiHF(CH₃)₂. Si goes to a terminal F of the same Zr atom. Its starting surface lies 0.1 eV above its lowest form. Its own record lists a doubt.", "r²SCAN+rVV10": -0.12, "HSE06-D3(BJ)": -0.07, "rev-vdW-DF2": 0.02, "RPBE": 0.74, "ωB97M-V": -0.1}, {"member": "SnCl₄", "note": "F* + SnCl₄ → Cl* + SnFCl₃. Sn goes to a terminal F of the same Zr atom. The Sn–F bond is already made at the path's start, and its forming may have a barrier. In r²SCAN+rVV10 this path's own products lie 1.2 eV above the saddle. Its path's highest saddle is another motion's."}, {"member": "TiCl₄", "note": "F* + TiCl₄ → Cl* + TiFCl₃. Ti goes to a terminal F of the same Zr atom. The Ti–F bond is already made at the path's start, and its forming may have a barrier. In r²SCAN+rVV10 this path's own products lie 1.0 eV above the saddle. Its path's highest saddle is another motion's."}], "agreement": {"margin": 0.03, "all methods but RPBE": {"on_each_member's_sign": {"agree": 8, "disagree": 1, "too_close_to_tell": 1}, "on_each_pair's_order": {"agree": 43, "disagree": 1, "too_close_to_tell": 1}}, "all methods": {"on_each_member's_sign": {"agree": 5, "disagree": 5}, "on_each_pair's_order": {"agree": 37, "disagree": 5, "too_close_to_tell": 3}}, "HSE06-D3(BJ) against r²SCAN+rVV10": {"on_each_member's_sign": {"agree": 9, "disagree": 0, "too_close_to_tell": 1}, "on_each_pair's_order": {"agree": 43, "disagree": 0, "too_close_to_tell": 2}, "mean_difference": 0.052, "mean_absolute_difference_as_percent_of_the_mean_size": 13.2, "mean_absolute_difference_in_changes_between_members_as_percent_of_their_mean_size": 11.0}, "rev-vdW-DF2 against r²SCAN+rVV10": {"on_each_member's_sign": {"agree": 8, "disagree": 1, "too_close_to_tell": 1}, "on_each_pair's_order": {"agree": 43, "disagree": 0, "too_close_to_tell": 2}, "mean_difference": 0.184, "mean_absolute_difference_as_percent_of_the_mean_size": 40.5, "mean_absolute_difference_in_changes_between_members_as_percent_of_their_mean_size": 21.0}, "ωB97M-V against r²SCAN+rVV10": {"on_each_member's_sign": {"agree": 9, "disagree": 0, "too_close_to_tell": 1}, "on_each_pair's_order": {"agree": 43, "disagree": 0, "too_close_to_tell": 2}, "mean_difference": 0.044, "mean_absolute_difference_as_percent_of_the_mean_size": 10.1, "mean_absolute_difference_in_changes_between_members_as_percent_of_their_mean_size": 8.9}, "RPBE against r²SCAN+rVV10": {"on_each_member's_sign": {"agree": 5, "disagree": 5}, "on_each_pair's_order": {"agree": 37, "disagree": 4, "too_close_to_tell": 4}, "mean_difference": 0.978, "mean_absolute_difference_as_percent_of_the_mean_size": 215.4, "mean_absolute_difference_in_changes_between_members_as_percent_of_their_mean_size": 66.9}}}, {"quantity": "the adsorption energy, in eV", "methods_and_checks": ["A model of a step in thermal atomic layer etching. Materials and reagents are varied systematically, so this pair needn't be a known or workable etch. A star marks what is bound to the surface. Each gas is the one written molecule, though some would condense or form dimers, as those of Al and Ga do strongly. Plane-wave PAW DFT on slabs in the DFT code, with no zero-point terms. A learned potential proposed the structures, r²SCAN+rVV10 converged them, and any other method is a single point on those. This sort missed our check against the temperatures at which chlorosilanes begin to exchange Cl for F on fluoride powders, which tests only an order. Over 14 cases, the path's highest point over the free reagent in r²SCAN+rVV10 put 16 of 22 like pairs (73%) in the measured order, where the mark was 75% and chance gives 50%. No other reagent or sort of surface was tested. Si(CH₃)₄, which doesn't react, lay above SiCl₄ on 5 of the 5 fluorides that have both values, where the mark was 5 of 6. No single step's measured barrier was found. RPBE has no dispersion term, so can put a state that dispersion binds, as it does a large adsorbed molecule, far too high. The methods' agreement is therefore also counted without it. A search with twice the effort and another seed led DFT to a highest saddle or a product over 0.1 eV lower in 8 of 28 repeated cases (by up to 1.19 eV), and to another sort of outcome in 3. On bare oxides alone, it found a lower one in 4 of 7. "], "members": [{"member": "AlCl(CH₃)₂", "note": "F* + AlCl(CH₃)₂ → Cl* + AlF(CH₃)₂. The gas is bound as an adduct, by its Al to the surface's F. Its starting surface lies 0.1 eV above its lowest form. Its own record lists a doubt.", "r²SCAN+rVV10": -1.87, "HSE06-D3(BJ)": -1.74, "rev-vdW-DF2": -1.45, "RPBE": -0.09, "ωB97M-V": -1.89}, {"member": "AlCl₃", "note": "F* + AlCl₃ → Cl* + AlFCl₂. The gas is bound as an adduct, by its Al to the surface's F. Its starting surface lies 0.1 eV above its lowest form.", "r²SCAN+rVV10": -1.99, "HSE06-D3(BJ)": -1.85, "rev-vdW-DF2": -1.52, "RPBE": -0.18, "ωB97M-V": -1.97}, {"member": "BCl₃", "note": "F* + BCl₃ → Cl* + BFCl₂. The gas is bound as an adduct, by its B to the surface's F. Its starting surface lies 0.1 eV above its lowest form.", "r²SCAN+rVV10": -0.92, "HSE06-D3(BJ)": -0.82, "rev-vdW-DF2": -0.57, "RPBE": 0.7, "ωB97M-V": -0.9}, {"member": "CCl₄", "note": "F* + CCl₄ → Cl* + CFCl₃. Its starting surface lies 0.1 eV above its lowest form. Its own record lists a doubt.", "r²SCAN+rVV10": -0.62, "HSE06-D3(BJ)": -0.51, "rev-vdW-DF2": -0.37, "RPBE": 0.74, "ωB97M-V": -0.58}, {"member": "HCl", "note": "F* + HCl → Cl* + HF. Its starting surface lies 0.1 eV above its lowest form. Its own record lists a doubt.", "r²SCAN+rVV10": -0.68, "HSE06-D3(BJ)": -0.58, "rev-vdW-DF2": -0.47, "RPBE": 0.24, "ωB97M-V": -0.56}, {"member": "NbCl₅", "note": "F* + NbCl₅ → Cl* + NbFCl₄. The gas is bound as an adduct, by its Nb to the surface's F. Its starting surface lies 0.1 eV above its lowest form. Its own record lists a doubt.", "r²SCAN+rVV10": -1.39, "HSE06-D3(BJ)": -1.34, "rev-vdW-DF2": -1.0, "RPBE": 0.39, "ωB97M-V": -1.44}, {"member": "SOCl₂", "note": "F* + SOCl₂ → Cl* + SOFCl. Its starting surface lies 0.1 eV above its lowest form. Its own record lists a doubt.", "r²SCAN+rVV10": -1.13, "HSE06-D3(BJ)": -1.08, "rev-vdW-DF2": -0.79, "RPBE": 0.35, "ωB97M-V": -1.24}, {"member": "SiCl₂(CH₃)₂", "note": "F* + SiCl₂(CH₃)₂ → Cl* + SiFCl(CH₃)₂. Its starting surface lies 0.1 eV above its lowest form. Its own record lists a doubt.", "r²SCAN+rVV10": -0.92, "HSE06-D3(BJ)": -0.9, "rev-vdW-DF2": -0.69, "RPBE": 0.43, "ωB97M-V": -0.94}, {"member": "SiCl₃(CH₃)", "note": "F* + SiCl₃(CH₃) → Cl* + SiFCl₂(CH₃). Its starting surface lies 0.1 eV above its lowest form. Its own record lists a doubt.", "r²SCAN+rVV10": -0.75, "HSE06-D3(BJ)": -0.74, "rev-vdW-DF2": -0.52, "RPBE": 0.58, "ωB97M-V": -0.76}, {"member": "SiCl₄", "note": "F* + SiCl₄ → Cl* + SiFCl₃. Its starting surface lies 0.1 eV above its lowest form. Its own record lists a doubt.", "r²SCAN+rVV10": -0.6, "HSE06-D3(BJ)": -0.56, "rev-vdW-DF2": -0.38, "RPBE": 0.72, "ωB97M-V": -0.62}, {"member": "SiHCl(CH₃)₂", "note": "F* + SiHCl(CH₃)₂ → Cl* + SiHF(CH₃)₂. Its starting surface lies 0.1 eV above its lowest form. Its own record lists a doubt.", "r²SCAN+rVV10": -0.98, "HSE06-D3(BJ)": -0.94, "rev-vdW-DF2": -0.75, "RPBE": 0.32, "ωB97M-V": -1.0}, {"member": "SnCl₄", "note": "F* + SnCl₄ → Cl* + SnFCl₃. The gas is bound as an adduct, by its Sn to the surface's F. Its starting surface lies 0.1 eV above its lowest form. Its own record lists a doubt.", "r²SCAN+rVV10": -0.94, "HSE06-D3(BJ)": -0.65, "rev-vdW-DF2": -0.34, "RPBE": 1.31, "ωB97M-V": -0.83}, {"member": "TiCl₄", "note": "F* + TiCl₄ → Cl* + TiFCl₃. The gas is bound as an adduct, by its Ti to the surface's F. Its starting surface lies 0.1 eV above its lowest form. Its own record lists a doubt.", "r²SCAN+rVV10": -1.16, "HSE06-D3(BJ)": -1.0, "rev-vdW-DF2": -0.62, "RPBE": 1.02, "ωB97M-V": -1.15}], "agreement": {"margin": 0.03, "all methods but RPBE": {"on_each_member's_sign": {"agree": 13, "disagree": 0}, "on_each_pair's_order": {"agree": 65, "disagree": 6, "too_close_to_tell": 7}}, "all methods": {"on_each_member's_sign": {"agree": 2, "disagree": 11}, "on_each_pair's_order": {"agree": 49, "disagree": 21, "too_close_to_tell": 8}}, "HSE06-D3(BJ) against r²SCAN+rVV10": {"on_each_member's_sign": {"agree": 13, "disagree": 0}, "on_each_pair's_order": {"agree": 71, "disagree": 1, "too_close_to_tell": 6}, "mean_difference": 0.0954, "mean_absolute_difference_as_percent_of_the_mean_size": 8.9, "mean_absolute_difference_in_changes_between_members_as_percent_of_their_mean_size": 16.8}, "rev-vdW-DF2 against r²SCAN+rVV10": {"on_each_member's_sign": {"agree": 13, "disagree": 0}, "on_each_pair's_order": {"agree": 67, "disagree": 5, "too_close_to_tell": 6}, "mean_difference": 0.345, "mean_absolute_difference_as_percent_of_the_mean_size": 32.1, "mean_absolute_difference_in_changes_between_members_as_percent_of_their_mean_size": 30.8}, "ωB97M-V against r²SCAN+rVV10": {"on_each_member's_sign": {"agree": 13, "disagree": 0}, "on_each_pair's_order": {"agree": 71, "disagree": 1, "too_close_to_tell": 6}, "mean_difference": 0.00538, "mean_absolute_difference_as_percent_of_the_mean_size": 4.1, "mean_absolute_difference_in_changes_between_members_as_percent_of_their_mean_size": 13.8}, "RPBE against r²SCAN+rVV10": {"on_each_member's_sign": {"agree": 2, "disagree": 11}, "on_each_pair's_order": {"agree": 51, "disagree": 20, "too_close_to_tell": 7}, "mean_difference": 1.58, "mean_absolute_difference_as_percent_of_the_mean_size": 146.8, "mean_absolute_difference_in_changes_between_members_as_percent_of_their_mean_size": 87.8}}}, {"quantity": "the reaction energy, in eV", "methods_and_checks": ["A model of a step in thermal atomic layer etching. Materials and reagents are varied systematically, so this pair needn't be a known or workable etch. A star marks what is bound to the surface. Each gas is the one written molecule, though some would condense or form dimers, as those of Al and Ga do strongly. Plane-wave PAW DFT on slabs in the DFT code, with no zero-point terms. A learned potential proposed the structures, r²SCAN+rVV10 converged them, and any other method is a single point on those. This sort missed our check against the temperatures at which chlorosilanes begin to exchange Cl for F on fluoride powders, which tests only an order. Over 14 cases, the path's highest point over the free reagent in r²SCAN+rVV10 put 16 of 22 like pairs (73%) in the measured order, where the mark was 75% and chance gives 50%. No other reagent or sort of surface was tested. Si(CH₃)₄, which doesn't react, lay above SiCl₄ on 5 of the 5 fluorides that have both values, where the mark was 5 of 6. No single step's measured barrier was found. RPBE has no dispersion term, so can put a state that dispersion binds, as it does a large adsorbed molecule, far too high. The methods' agreement is therefore also counted without it. A search with twice the effort and another seed led DFT to a highest saddle or a product over 0.1 eV lower in 8 of 28 repeated cases (by up to 1.19 eV), and to another sort of outcome in 3. On bare oxides alone, it found a lower one in 4 of 7. "], "members": [{"member": "AlCl(CH₃)₂", "note": "F* + AlCl(CH₃)₂ → Cl* + AlF(CH₃)₂. The surfaces before and after are each in the lowest form that was found with the ligand on that atom, and not the path's own. Any moves count from a rebuilt surface, 0.06 eV below the prepared one in r²SCAN+rVV10, in which the Zr atom has 6 F as neighbours. r²SCAN+rVV10 chose those forms, and in rev-vdW-DF2, RPBE and HSE06-D3(BJ) the path's own starting surface is lower, and in RPBE the path's own product is lower. Its own record lists a doubt.", "r²SCAN+rVV10": 0.04, "rev-vdW-DF2": 0.04, "RPBE": 0.12, "HSE06-D3(BJ)": 0.04, "ωB97M-V": 0.07}, {"member": "AlCl₃", "note": "F* + AlCl₃ → Cl* + AlFCl₂. The surfaces before and after are each in the lowest form that was found with the ligand on that atom, and not the path's own. Any moves count from a rebuilt surface, 0.06 eV below the prepared one in r²SCAN+rVV10, in which the Zr atom has 6 F as neighbours. r²SCAN+rVV10 chose those forms, and in rev-vdW-DF2, RPBE and HSE06-D3(BJ) the path's own starting surface is lower, and in rev-vdW-DF2, RPBE and HSE06-D3(BJ) the path's own product is lower.", "r²SCAN+rVV10": 0.02, "rev-vdW-DF2": 0.03, "RPBE": 0.11, "HSE06-D3(BJ)": 0.03, "ωB97M-V": 0.05}, {"member": "BCl₃", "note": "F* + BCl₃ → Cl* + BFCl₂. The surfaces before and after are each in the lowest form that was found with the ligand on that atom, and not the path's own. Any moves count from a rebuilt surface, 0.06 eV below the prepared one in r²SCAN+rVV10, in which the Zr atom has 6 F as neighbours. r²SCAN+rVV10 chose those forms, and in rev-vdW-DF2, RPBE and HSE06-D3(BJ) the path's own starting surface is lower, and in rev-vdW-DF2, RPBE and HSE06-D3(BJ) the path's own product is lower.", "r²SCAN+rVV10": -0.35, "rev-vdW-DF2": -0.28, "RPBE": -0.21, "HSE06-D3(BJ)": -0.36, "ωB97M-V": -0.33}, {"member": "CCl₄", "note": "F* + CCl₄ → Cl* + CFCl₃. The surfaces before and after are each in the lowest form that was found with the ligand on that atom, and not the path's own. Any moves count from a rebuilt surface, 0.06 eV below the prepared one in r²SCAN+rVV10, in which the Zr atom has 6 F as neighbours. r²SCAN+rVV10 chose those forms, and in rev-vdW-DF2, RPBE and HSE06-D3(BJ) the path's own starting surface is lower, and in RPBE the path's own product is lower. Its own record lists a doubt.", "r²SCAN+rVV10": -0.01, "rev-vdW-DF2": 0.11, "RPBE": 0.11, "HSE06-D3(BJ)": 0.0, "ωB97M-V": 0.06}, {"member": "HCl", "note": "F* + HCl → Cl* + HF. The surfaces before and after are each in the lowest form that was found with the ligand on that atom, and not the path's own. Any moves count from a rebuilt surface, 0.06 eV below the prepared one in r²SCAN+rVV10, in which the Zr atom has 6 F as neighbours. r²SCAN+rVV10 chose those forms, and in rev-vdW-DF2, RPBE and HSE06-D3(BJ) the path's own starting surface is lower, and in RPBE the path's own product is lower. Its own record lists a doubt.", "r²SCAN+rVV10": 0.25, "rev-vdW-DF2": 0.28, "RPBE": 0.33, "HSE06-D3(BJ)": 0.18, "ωB97M-V": 0.28}, {"member": "NbCl₅", "note": "F* + NbCl₅ → Cl* + NbFCl₄. The surfaces before and after are each in the lowest form that was found with the ligand on that atom, and not the path's own. Any moves count from a rebuilt surface, 0.06 eV below the prepared one in r²SCAN+rVV10, in which the Zr atom has 6 F as neighbours. r²SCAN+rVV10 chose those forms, and in rev-vdW-DF2, RPBE and HSE06-D3(BJ) the path's own starting surface is lower, and in rev-vdW-DF2, RPBE and HSE06-D3(BJ) the path's own product is lower. Its own record lists a doubt.", "r²SCAN+rVV10": 0.01, "rev-vdW-DF2": 0.06, "RPBE": 0.06, "HSE06-D3(BJ)": 0.04, "ωB97M-V": 0.0}, {"member": "SOCl₂", "note": "F* + SOCl₂ → Cl* + SOFCl. The surfaces before and after are each in the lowest form that was found with the ligand on that atom, and not the path's own. Any moves count from a rebuilt surface, 0.06 eV below the prepared one in r²SCAN+rVV10, in which the Zr atom has 6 F as neighbours. r²SCAN+rVV10 chose those forms, and in rev-vdW-DF2, RPBE and HSE06-D3(BJ) the path's own starting surface is lower, and in rev-vdW-DF2, RPBE and HSE06-D3(BJ) the path's own product is lower. Its own record lists a doubt.", "r²SCAN+rVV10": 0.2, "rev-vdW-DF2": 0.29, "RPBE": 0.34, "HSE06-D3(BJ)": 0.16, "ωB97M-V": 0.12}, {"member": "SiCl₂(CH₃)₂", "note": "F* + SiCl₂(CH₃)₂ → Cl* + SiFCl(CH₃)₂. The surfaces before and after are each in the lowest form that was found with the ligand on that atom, and not the path's own. Any moves count from a rebuilt surface, 0.06 eV below the prepared one in r²SCAN+rVV10, in which the Zr atom has 6 F as neighbours. r²SCAN+rVV10 chose those forms, and in rev-vdW-DF2, RPBE and HSE06-D3(BJ) the path's own starting surface is lower, and in RPBE the path's own product is lower. Its own record lists a doubt.", "r²SCAN+rVV10": -0.22, "rev-vdW-DF2": -0.15, "RPBE": -0.08, "HSE06-D3(BJ)": -0.19, "ωB97M-V": -0.18}, {"member": "SiCl₃(CH₃)", "note": "F* + SiCl₃(CH₃) → Cl* + SiFCl₂(CH₃). The surfaces before and after are each in the lowest form that was found with the ligand on that atom, and not the path's own. Any moves count from a rebuilt surface, 0.06 eV below the prepared one in r²SCAN+rVV10, in which the Zr atom has 6 F as neighbours. r²SCAN+rVV10 chose those forms, and in rev-vdW-DF2, RPBE and HSE06-D3(BJ) the path's own starting surface is lower, and in RPBE the path's own product is lower. Its own record lists a doubt.", "r²SCAN+rVV10": -0.27, "rev-vdW-DF2": -0.19, "RPBE": -0.12, "HSE06-D3(BJ)": -0.23, "ωB97M-V": -0.22}, {"member": "SiCl₄", "note": "F* + SiCl₄ → Cl* + SiFCl₃. The surfaces before and after are each in the lowest form that was found with the ligand on that atom, and not the path's own. Any moves count from a rebuilt surface, 0.06 eV below the prepared one in r²SCAN+rVV10, in which the Zr atom has 6 F as neighbours. r²SCAN+rVV10 chose those forms, and in rev-vdW-DF2, RPBE and HSE06-D3(BJ) the path's own starting surface is lower, and in rev-vdW-DF2, RPBE and HSE06-D3(BJ) the path's own product is lower. Its own record lists a doubt.", "r²SCAN+rVV10": -0.29, "rev-vdW-DF2": -0.2, "RPBE": -0.14, "HSE06-D3(BJ)": -0.25, "ωB97M-V": -0.24}, {"member": "SiHCl(CH₃)₂", "note": "F* + SiHCl(CH₃)₂ → Cl* + SiHF(CH₃)₂. The surfaces before and after are each in the lowest form that was found with the ligand on that atom, and not the path's own. Any moves count from a rebuilt surface, 0.06 eV below the prepared one in r²SCAN+rVV10, in which the Zr atom has 6 F as neighbours. r²SCAN+rVV10 chose those forms, and in rev-vdW-DF2, RPBE and HSE06-D3(BJ) the path's own starting surface is lower, and in rev-vdW-DF2, RPBE and HSE06-D3(BJ) the path's own product is lower. Its own record lists a doubt.", "r²SCAN+rVV10": -0.14, "rev-vdW-DF2": -0.08, "RPBE": -0.01, "HSE06-D3(BJ)": -0.12, "ωB97M-V": -0.1}, {"member": "SnCl₄", "note": "F* + SnCl₄ → Cl* + SnFCl₃. The surfaces before and after are each in the lowest form that was found with the ligand on that atom, and not the path's own. Any moves count from a rebuilt surface, 0.06 eV below the prepared one in r²SCAN+rVV10, in which the Zr atom has 6 F as neighbours. r²SCAN+rVV10 chose those forms, and in rev-vdW-DF2, RPBE and HSE06-D3(BJ) the path's own starting surface is lower, and in rev-vdW-DF2, RPBE and HSE06-D3(BJ) the path's own product is lower. Its own record lists a doubt.", "r²SCAN+rVV10": 0.58, "rev-vdW-DF2": 0.61, "RPBE": 0.62, "HSE06-D3(BJ)": 0.61, "ωB97M-V": 0.64}, {"member": "TiCl₄", "note": "F* + TiCl₄ → Cl* + TiFCl₃. The surfaces before and after are each in the lowest form that was found with the ligand on that atom, and not the path's own. Any moves count from a rebuilt surface, 0.06 eV below the prepared one in r²SCAN+rVV10, in which the Zr atom has 6 F as neighbours. r²SCAN+rVV10 chose those forms, and in rev-vdW-DF2, RPBE and HSE06-D3(BJ) the path's own starting surface is lower, and in rev-vdW-DF2, RPBE and HSE06-D3(BJ) the path's own product is lower. Its own record lists a doubt.", "r²SCAN+rVV10": 0.04, "rev-vdW-DF2": 0.07, "RPBE": 0.08, "HSE06-D3(BJ)": 0.04, "ωB97M-V": 0.04}], "agreement": {"margin": 0.03, "all methods but RPBE": {"on_each_member's_sign": {"agree": 10, "disagree": 0, "too_close_to_tell": 3}, "on_each_pair's_order": {"agree": 66, "disagree": 3, "too_close_to_tell": 9}}, "all methods": {"on_each_member's_sign": {"agree": 9, "disagree": 0, "too_close_to_tell": 4}, "on_each_pair's_order": {"agree": 66, "disagree": 3, "too_close_to_tell": 9}}, "rev-vdW-DF2 against r²SCAN+rVV10": {"on_each_member's_sign": {"agree": 10, "disagree": 0, "too_close_to_tell": 3}, "on_each_pair's_order": {"agree": 66, "disagree": 2, "too_close_to_tell": 10}, "mean_difference": 0.0562, "mean_absolute_difference_as_percent_of_the_mean_size": 30.2, "mean_absolute_difference_in_changes_between_members_as_percent_of_their_mean_size": 14.2}, "HSE06-D3(BJ) against r²SCAN+rVV10": {"on_each_member's_sign": {"agree": 10, "disagree": 0, "too_close_to_tell": 3}, "on_each_pair's_order": {"agree": 68, "disagree": 0, "too_close_to_tell": 10}, "mean_difference": 0.00692, "mean_absolute_difference_as_percent_of_the_mean_size": 13.6, "mean_absolute_difference_in_changes_between_members_as_percent_of_their_mean_size": 12.2}, "ωB97M-V against r²SCAN+rVV10": {"on_each_member's_sign": {"agree": 10, "disagree": 0, "too_close_to_tell": 3}, "on_each_pair's_order": {"agree": 67, "disagree": 0, "too_close_to_tell": 11}, "mean_difference": 0.0254, "mean_absolute_difference_as_percent_of_the_mean_size": 21.1, "mean_absolute_difference_in_changes_between_members_as_percent_of_their_mean_size": 13.9}, "RPBE against r²SCAN+rVV10": {"on_each_member's_sign": {"agree": 9, "disagree": 0, "too_close_to_tell": 4}, "on_each_pair's_order": {"agree": 66, "disagree": 0, "too_close_to_tell": 12}, "mean_difference": 0.104, "mean_absolute_difference_as_percent_of_the_mean_size": 55.8, "mean_absolute_difference_in_changes_between_members_as_percent_of_their_mean_size": 16.9}}}]}